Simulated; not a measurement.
{"formula": "Ba2AgP", "space_group": "R-3m", "property": "lattice thermal conductivity", "of": {"temperature_K": 600}, "method": {"name": "the phonons' Boltzmann equation with three-phonon, four-phonon and isotope scattering, and wave-like tunnelling between branches, on forces from r²SCAN+rVV10", "program": "The DFT code, phono3py 4.13 and FourPhonon 1.3, with our own scripts for the force constants", "known_error": "In our tests near 300 K, some in PBEsol, crystals that were too anharmonic for this method or had imaginary modes came out at 0.3 to 4 times the measured value."}, "notes": ["The crystal is taken as perfectly ordered, and any mixing of its elements on one kind of site, as in a solid solution, would usually lower the conductivity, and greatly if their masses differ widely.", "Wavevectors q are in the reciprocal axes of the conventional cell."], "caution": "Some of these results are doubtful; see the notes after them.", "structure": {"cell": {"a": 4.685, "c": 23.815}, "sites": [["Ba", "6c", 0, 0, 0.2371], ["Ag", "3a", 0, 0, 0], ["P", "3b", 0, 0, 0.5]], "relaxed_in": "r²SCAN+rVV10", "starting_structure": "a calculated one from the Alexandria database"}, "values": {"conductivity_W_per_m_K": null}, "ground_state": {"method": "r²SCAN+rVV10", "program": "dft", "energy_above_hull_meV_per_atom": 129, "magnetic_order": "none"}, "notes_on_the_results": {"notes": ["The conductivity isn't settled, since in displacements as large as thermal motion's at 600 K the cubic forces are 33.9% of the harmonic ones, and we trust force constants of the lattice at rest only up to 30%. Its phonons' widths are on average 7.6% of their frequencies. The fitted force constants give no imaginary phonon.", "The solution itself came to 0.56 W/(m K), as a mean over directions. That and the figures below may be far off, and count as no values. In our tests, crystals that were too anharmonic mostly came out at 0.4 to 0.9 times their measured conductivities, but CuI at 4 times. The force constants were fitted to the forces in 108 randomly displaced supercells, with Born charges found by perturbation theory with r²SCAN.", "By direction, the solution came to 0.60 W/(m K) in the plane of a and b, and 0.48 along c.", "The heat capacity is 1.09 MJ/(m³ K). In displacements as large as classical thermal motion's, the cubic forces are 34% of the harmonic ones. The strongest bonds set that figure, which says little of a loosely held atom. Over all the modes, most of which carry little heat, the phonons' widths are on average 7.6% of their frequencies. Four-phonon collisions make 19% of the scattering of those that carry the heat.", "Half of the heat is carried by phonons below 34 cm⁻¹, and nine tenths below 82, in a spectrum that reaches 239 and whose widest gap runs from 116 to 160. Half is carried by free paths of over 3.0 nm, in modes that hold 4.2% of the heat capacity. Half is carried by phonons that are faster than 1.5 km/s, and half by those that live longer than 2.2 ps. These medians follow whichever modes still carry the heat, so more scattering can raise them.", "By frequency, in steps of 20 cm⁻¹ from zero, the shares of the heat are 22, 38, 17, 12, 3, 1, 0, 0, 1 and 3%, with 2% above 200. By branch, counted from the lowest at each wavevector, the first 6 carry 23, 25, 20, 10, 8 and 4%, and the other 6 together 11%.", "These are the 8 modes with the largest shares of the heat on this mesh of 3,969 wavevectors, each with its number of equivalent wavevectors, its frequency, speed and lifetime, and their joint share: branch 2 at q = (1/21, 0, 0), ×6, 7 cm⁻¹, 2.0 km/s, 52 ps, 3.2%; branch 3 at q = (1/21, 0, 0), ×6, 12 cm⁻¹, 3.3 km/s, 16 ps, 2.7%; branch 1 at q = (0, 1/21, 1/3), ×6, 9 cm⁻¹, 1.5 km/s, 44 ps, 1.6%; branch 1 at q = (1/21, 0, 0), ×6, 7 cm⁻¹, 2.0 km/s, 22 ps, 1.4%; branch 3 at q = (0, 0, 1/3), ×2, 12 cm⁻¹, 2.6 km/s, 25 ps, 1.2%; branch 3 at q = (1/21, 1/21, 0), ×6, 21 cm⁻¹, 2.9 km/s, 9.7 ps, 1.0%; branch 1 at q = (1/21, 0, 1/3), ×6, 9 cm⁻¹, 1.6 km/s, 27 ps, 1.0%; branch 2 at q = (1/21, 0, 1/3), ×6, 9 cm⁻¹, 1.5 km/s, 27 ps, 1.0%. The modes nearest Γ also stand for the longer waves that the mesh misses, so their shares, and those of the lowest frequencies, depend on the mesh. The four-phonon rates are sampled at random, so the lifetime and share of a mode that is scattered mostly that way can be far off.", "It would be 22% higher without four-phonon scattering, the same with one isotope of each element, and the same by relaxation times, which treat every collision as resisting the flow. Tunnelling between modes gives 21% of it, or 0.12 W/(m K), which is left out of the shares of the heat above. Our own correction for the longest sound waves, which phono3py's mesh samples poorly, gives 5% of the conductivity. In grains of 100 nm, whose walls scatter every phonon, it is 0.52 W/(m K), or 93% as much. That includes 0.12 W/(m K) of tunnelling, which was calculated again with the walls' scattering added to the modes' widths. Of the heat in those grains, tunnelling aside, half is carried below 36 cm⁻¹ and nine tenths below 87, and the lowest three branches carry 65%. With tunnelling, the conductivity within such a grain is 0.56 W/(m K) along a, 0.56 along b and 0.44 along c. Tunnelling isn't calculated again for the mean values without four-phonon scattering and with one isotope of each element, but is held at 0.12 W/(m K).", "By the fitted force constants, the lowest optical mode at Γ is 59 cm⁻¹, moving the atoms mostly perpendicular to c, with 74% of its kinetic energy on Ag and 23% on Ba; and the lowest mode of the waves that double the cell, at q = (0, 1/2, 1), is 28 cm⁻¹, with 61% of its kinetic energy on Ag and 35% on Ba. Under 40 cm⁻¹ the fit can be off by tens of cm⁻¹, and can hide a weak instability. A mode can be low because its atoms are heavy, so these shares needn't show which atom is held most loosely.", "At 600 K its phonons are strongly damped. Heat then also shifts their frequencies, which is left out, and can change the value by a third or more.", "A separate calculation of its harmonic spectrum, by frozen waves, found no imaginary mode at its own wavevectors.", "The remaining notes are on the crystal's structure and ground state.", "At its size, the gap in r²SCAN+rVV10 is typically 20 to 40% too narrow, by our tests, and can be under half the real one."]}, "run_times": {"this_property": ["Drawing of randomly displaced supercells: 1 s on 4 vCPUs (Intel Xeon).", "r²SCAN+rVV10 single point, 74 runs: from 10 s (16 atoms, 2×2×2 k-mesh) to 32 s (24 atoms, 2×2×2 k-mesh) on 4 vCPUs, summing to 24 min.", "r²SCAN+rVV10 single point, 38 runs: from 8 s (28 atoms, 2×2×2 k-mesh) to 20 s (32 atoms, 18 k-points) on 16 vCPUs, summing to 7.2 min.", "r²SCAN DFPT permittivity and Born charges with their ground state (4 atoms, 196 k-points, further k-points of its own for the field's response): 43 s on 4 vCPUs (Intel Xeon).", "phono3py and FourPhonon, phonon Boltzmann transport with three-phonon scattering and randomly sampled four-phonon processes, after a fit of force constants to given forces (4 atoms, 3,969 three-phonon q-points): 3.6 min on 16 vCPUs (AMD EPYC).", "Together these used 4.5 vCPU-hours."]}}